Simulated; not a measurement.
{"material": "amorphous Si₀.₆Al₀.₄O₁.₁N₀.₄₇ on 4H-SiC", "family": "amorphous insulators on GaN and silicon carbide", "design": {"channel": "4H-SiC", "host": "Si", "guest": "Al", "share": 0.4, "nitrogen": 0.3}, "what": "one periodic stack of amorphous Si₀.₆Al₀.₄O₁.₁N₀.₄₇ and 4H-SiC(0001), with two interfaces", "formula": "Al18C120H24N24O57Si147", "method": "Quenched from the melt with the learned potential PET-MAD, and partly relaxed in r²SCAN with the channel's inner planes held. The barriers use this stack's line-up, HSE06 edges for the channel, and dielectric-dependent PBE0 edges for the vibrating glass. The channel is two mirrored halves, whose backs are capped with hydrogen and face each other across a gap.", "check_against_measurements": {"summary": "Barriers for holes were compared with 18 photoemission values from three groups, mostly of simple oxides on GaN. A change of insulator within one group's values was 0.63 eV off, against 1.03 eV for predicting no change, but among the metal oxides alone it was hardly better than predicting no change. Barriers for electrons failed the same check (1.6 eV off, no better than no change), and oxynitrides, the interface's own dipole and the other properties are unchecked.", "properties": {"barrier for holes": {"bar": "missed, with an error in a change of 0.63 eV, where 0.5 was allowed and predicting no change gives 1.03", "least_change_taken_as_resolved": "0.65 eV"}}, "failed": {"barrier for electrons": "an error in a change of 1.63 eV, against a bar of 0.50 and 1.60 for predicting no change"}}, "known_limit": "Against 12 measured cases on GaN and SiC, ten of this method's conduction edges were within about 0.8 eV, as often high as low. MgO's was about 3 eV too low, and that of an oxide of Al and Ti 1.5 eV too high. So a change in the barrier for electrons between insulators was no better than predicting none.", "caveats": ["By our own rule, a cell is partly crystallised if its cations' strongest Bragg peak is over half a perfect crystal's. Glassy ones have 0.15 to 0.4 of it, and some lie between.", "The hybrid's gaps of these glasses can miss those of real films by about 2 eV either way. Silica's is 9.9 eV against a measured 8.9 (Afanas'ev and Stesmans, 2000), and MgO's barriers on GaN are 2.3 eV for holes and 0.1 for electrons, against a measured 1.2 and 2.8 (Supardan and colleagues, 2019)."], "against_photoemission": "This very pair wasn't compared. In the check's SiO₂ on 4H-SiC, the insulator's conduction edge over the channel's valence edge is 0.13 eV above one group's measured value, and the barrier for holes is 0.88 eV above one group's measured value. Nitrogen moves the valence edge, and this design may miss by another amount.", "quench_ps": 13.8, "partly_crystallised": false, "strongest_bragg_peak_of_the_cations": 0.241, "barriers_ev": {"electrons": 2.037, "holes": 1.108}, "r2scan_gap_at_one_k_point_ev": 2.52, "largest_force_left_ev_angstrom": 0.045, "structure_from_learned_potential": {"lattice_angstrom": [[9.228, 5.328, 0.0], [-9.228, 5.328, 0.0], [0.0, 0.0, 45.122]], "sites_fractional": [["Si", 0.0019, 0.5058, 0.6075], ["Si", 0.1733, 0.8451, 0.6114], ["Si", 0.0017, 0.0034, 0.6058], ["Si", 0.1657, 0.3367, 0.6096], ["Si", 0.3323, 0.6632, 0.6091], ["Si", 0.3355, 0.1793, 0.6083], ["Si", 0.5028, 0.5052, 0.6052], ["Si", 0.6699, 0.8346, 0.6068], ["Si", 0.4975, 0.0068, 0.6077], ["Si", 0.6706, 0.3392, 0.6087], ["Si", 0.8339, 0.6684, 0.605], ["Si", 0.8302, 0.1664, 0.6048], ["C", 0.1709, 0.6744, 0.5954], ["C", 0.333, 0.0078, 0.5939], ["C", 0.1668, 0.1718, 0.5941], ["C", 0.3324, 0.5001, 0.5933], ["C", 0.5, 0.8359, 0.5961], ["C", 0.5043, 0.3388, 0.5932], ["C", 0.6693, 0.6709, 0.5916], ["C", 0.834, 0.0004, 0.5918], ["C", 0.6649, 0.17, 0.5933], ["C", 0.8348, 0.503, 0.5929], ["C", 0.0037, 0.836, 0.5948], ["C", 0.0005, 0.3367, 0.5942], ["Si", 0.1679, 0.6688, 0.5526], ["Si", 0.3329, 0.0011, 0.5521], ["Si", 0.167, 0.1681, 0.5518], ["Si", 0.3324, 0.4996, 0.5516], ["Si", 0.4995, 0.8337, 0.5524], ["Si", 0.5008, 0.3337, 0.5516], ["Si", 0.6672, 0.6675, 0.5505], ["Si", 0.8332, 0.9995, 0.5507], ["Si", 0.6656, 0.1672, 0.5515], ["Si", 0.833, 0.4998, 0.5513], ["Si", 0.0015, 0.8338, 0.5518], ["Si", 0.0008, 0.3342, 0.5519], ["C", 0.1667, 0.5, 0.5377], ["C", 0.3333, 0.8333, 0.5377], ["C", 0.1667, 1.0, 0.5377], ["C", 0.3333, 0.3333, 0.5377], ["C", 0.5, 0.6667, 0.5377], ["C", 0.5, 0.1667, 0.5377], ["C", 0.6667, 0.5, 0.5377], ["C", 0.8333, 0.8333, 0.5377], ["C", 0.6667, 1.0, 0.5377], ["C", 0.8333, 0.3333, 0.5377], ["C", 0.0, 0.6667, 0.5377], ["C", 0.0, 0.1667, 0.5377], ["Si", 0.1667, 0.5, 0.4957], ["Si", 0.3333, 0.8333, 0.4957], ["Si", 0.1667, 1.0, 0.4957], ["Si", 0.3333, 0.3333, 0.4957], ["Si", 0.5, 0.6667, 0.4957], ["Si", 0.5, 0.1667, 0.4957], ["Si", 0.6667, 0.5, 0.4957], ["Si", 0.8333, 0.8333, 0.4957], ["Si", 0.6667, 1.0, 0.4957], ["Si", 0.8333, 0.3333, 0.4957], ["Si", 0.0, 0.6667, 0.4957], ["Si", 0.0, 0.1667, 0.4957], ["C", 0.1667, 0.6667, 0.4818], ["C", 0.3333, 0.0, 0.4818], ["C", 0.1667, 0.1667, 0.4818], ["C", 0.3333, 0.5, 0.4818], ["C", 0.5, 0.8333, 0.4818], ["C", 0.5, 0.3333, 0.4818], ["C", 0.6667, 0.6667, 0.4818], ["C", 0.8333, 0.0, 0.4818], ["C", 0.6667, 0.1667, 0.4818], ["C", 0.8333, 0.5, 0.4818], ["C", 0.0, 0.8333, 0.4818], ["C", 0.0, 0.3333, 0.4818], ["Si", 0.1667, 0.6667, 0.4399], ["Si", 0.3333, 0.0, 0.4399], ["Si", 0.1667, 0.1667, 0.4399], ["Si", 0.3333, 0.5, 0.4399], ["Si", 0.5, 0.8333, 0.4399], ["Si", 0.5, 0.3333, 0.4399], ["Si", 0.6667, 0.6667, 0.4399], ["Si", 0.8333, 0.0, 0.4399], ["Si", 0.6667, 0.1667, 0.4399], ["Si", 0.8333, 0.5, 0.4399], ["Si", 0.0, 0.8333, 0.4399], ["Si", 0.0, 0.3333, 0.4399], ["C", 1.0, 0.5, 0.4261], ["C", 0.1667, 0.8333, 0.4261], ["C", 0.0, 0.0, 0.4261], ["C", 0.1667, 0.3333, 0.4261], ["C", 0.3333, 0.6667, 0.4261], ["C", 0.3333, 0.1667, 0.4261], ["C", 0.5, 0.5, 0.4261], ["C", 0.6667, 0.8333, 0.4261], ["C", 0.5, 1.0, 0.4261], ["C", 0.6667, 0.3333, 0.4261], ["C", 0.8333, 0.6667, 0.4261], ["C", 0.8333, 0.1667, 0.4261], ["Si", 1.0, 0.5, 0.3841], ["Si", 0.1667, 0.8333, 0.3841], ["Si", 0.0, 0.0, 0.3841], ["Si", 0.1667, 0.3333, 0.3841], ["Si", 0.3333, 0.6667, 0.3841], ["Si", 0.3333, 0.1667, 0.3841], ["Si", 0.5, 0.5, 0.3841], ["Si", 0.6667, 0.8333, 0.3841], ["Si", 0.5, 1.0, 0.3841], ["Si", 0.6667, 0.3333, 0.3841], ["Si", 0.8333, 0.6667, 0.3841], ["Si", 0.8333, 0.1667, 0.3841], ["C", 0.1667, 0.6667, 0.3702], ["C", 0.3333, 0.0, 0.3702], ["C", 0.1667, 0.1667, 0.3702], ["C", 0.3333, 0.5, 0.3702], ["C", 0.5, 0.8333, 0.3702], ["C", 0.5, 0.3333, 0.3702], ["C", 0.6667, 0.6667, 0.3702], ["C", 0.8333, 0.0, 0.3702], ["C", 0.6667, 0.1667, 0.3702], ["C", 0.8333, 0.5, 0.3702], ["C", 0.0, 0.8333, 0.3702], ["C", 0.0, 0.3333, 0.3702], ["H", 0.1667, 0.6667, 0.3464], ["H", 0.3333, 0.0, 0.3464], ["H", 0.1667, 0.1667, 0.3464], ["H", 0.3333, 0.5, 0.3464], ["H", 0.5, 0.8333, 0.3464], ["H", 0.5, 0.3333, 0.3464], ["H", 0.6667, 0.6667, 0.3464], ["H", 0.8333, 0.0, 0.3464], ["H", 0.6667, 0.1667, 0.3464], ["H", 0.8333, 0.5, 0.3464], ["H", 0.0, 0.8333, 0.3464], ["H", 0.0, 0.3333, 0.3464], ["Si", 0.9965, 0.4981, 0.0008], ["Si", 0.1574, 0.8311, 0.0023], ["Si", 0.9974, 0.9993, 0.9989], ["Si", 0.1671, 0.3379, 0.9991], ["Si", 0.3314, 0.6699, 0.0003], ["Si", 0.3313, 0.1687, 0.9972], ["Si", 0.5062, 0.5016, 0.9984], ["Si", 0.6653, 0.8365, 0.9994], ["Si", 0.4962, 0.9982, 0.001], ["Si", 0.6666, 0.3349, 0.9997], ["Si", 0.8288, 0.6618, 0.0018], ["Si", 0.8358, 0.1665, 0.0029], ["C", 0.1629, 0.6663, 0.0145], ["C", 0.329, 0.9999, 0.0131], ["C", 0.1652, 0.1676, 0.012], ["C", 0.3369, 0.5029, 0.012], ["C", 0.4992, 0.8346, 0.0142], ["C", 0.4982, 0.332, 0.013], ["C", 0.665, 0.6688, 0.0138], ["C", 0.8334, 0.9992, 0.0145], ["C", 0.6647, 0.1662, 0.0132], ["C", 0.8303, 0.4974, 0.0152], ["C", 0.9946, 0.833, 0.0145], ["C", 0.0012, 0.3344, 0.015], ["Si", 0.1658, 0.6665, 0.0562], ["Si", 0.3326, 0.0004, 0.0557], ["Si", 0.1665, 0.1669, 0.055], ["Si", 0.3344, 0.5005, 0.0551], ["Si", 0.5001, 0.8336, 0.056], ["Si", 0.4995, 0.3331, 0.0553], ["Si", 0.6659, 0.6669, 0.0557], ["Si", 0.8338, 0.9996, 0.0561], ["Si", 0.6661, 0.1668, 0.0559], ["Si", 0.8324, 0.4992, 0.0564], ["Si", 0.9989, 0.8334, 0.0563], ["Si", 0.0007, 0.3336, 0.0563], ["C", 0.1667, 0.5, 0.0696], ["C", 0.3333, 0.8333, 0.0696], ["C", 0.1667, 1.0, 0.0696], ["C", 0.3333, 0.3333, 0.0696], ["C", 0.5, 0.6667, 0.0696], ["C", 0.5, 0.1667, 0.0696], ["C", 0.6667, 0.5, 0.0696], ["C", 0.8333, 0.8333, 0.0696], ["C", 0.6667, 1.0, 0.0696], ["C", 0.8333, 0.3333, 0.0696], ["C", 0.0, 0.6667, 0.0696], ["C", 0.0, 0.1667, 0.0696], ["Si", 0.1667, 0.5, 0.1116], ["Si", 0.3333, 0.8333, 0.1116], ["Si", 0.1667, 1.0, 0.1116], ["Si", 0.3333, 0.3333, 0.1116], ["Si", 0.5, 0.6667, 0.1116], ["Si", 0.5, 0.1667, 0.1116], ["Si", 0.6667, 0.5, 0.1116], ["Si", 0.8333, 0.8333, 0.1116], ["Si", 0.6667, 1.0, 0.1116], ["Si", 0.8333, 0.3333, 0.1116], ["Si", 0.0, 0.6667, 0.1116], ["Si", 0.0, 0.1667, 0.1116], ["C", 0.1667, 0.6667, 0.1256], ["C", 0.3333, 0.0, 0.1256], ["C", 0.1667, 0.1667, 0.1256], ["C", 0.3333, 0.5, 0.1256], ["C", 0.5, 0.8333, 0.1256], ["C", 0.5, 0.3333, 0.1256], ["C", 0.6667, 0.6667, 0.1256], ["C", 0.8333, 0.0, 0.1256], ["C", 0.6667, 0.1667, 0.1256], ["C", 0.8333, 0.5, 0.1256], ["C", 0.0, 0.8333, 0.1256], ["C", 0.0, 0.3333, 0.1256], ["Si", 0.1667, 0.6667, 0.1674], ["Si", 0.3333, 0.0, 0.1674], ["Si", 0.1667, 0.1667, 0.1674], ["Si", 0.3333, 0.5, 0.1674], ["Si", 0.5, 0.8333, 0.1674], ["Si", 0.5, 0.3333, 0.1674], ["Si", 0.6667, 0.6667, 0.1674], ["Si", 0.8333, 0.0, 0.1674], ["Si", 0.6667, 0.1667, 0.1674], ["Si", 0.8333, 0.5, 0.1674], ["Si", 0.0, 0.8333, 0.1674], ["Si", 0.0, 0.3333, 0.1674], ["C", 1.0, 0.5, 0.1812], ["C", 0.1667, 0.8333, 0.1812], ["C", 0.0, 0.0, 0.1812], ["C", 0.1667, 0.3333, 0.1812], ["C", 0.3333, 0.6667, 0.1812], ["C", 0.3333, 0.1667, 0.1812], ["C", 0.5, 0.5, 0.1812], ["C", 0.6667, 0.8333, 0.1812], ["C", 0.5, 1.0, 0.1812], ["C", 0.6667, 0.3333, 0.1812], ["C", 0.8333, 0.6667, 0.1812], ["C", 0.8333, 0.1667, 0.1812], ["Si", 1.0, 0.5, 0.2232], ["Si", 0.1667, 0.8333, 0.2232], ["Si", 0.0, 0.0, 0.2232], ["Si", 0.1667, 0.3333, 0.2232], ["Si", 0.3333, 0.6667, 0.2232], ["Si", 0.3333, 0.1667, 0.2232], ["Si", 0.5, 0.5, 0.2232], ["Si", 0.6667, 0.8333, 0.2232], ["Si", 0.5, 1.0, 0.2232], ["Si", 0.6667, 0.3333, 0.2232], ["Si", 0.8333, 0.6667, 0.2232], ["Si", 0.8333, 0.1667, 0.2232], ["C", 0.1667, 0.6667, 0.2372], ["C", 0.3333, 0.0, 0.2372], ["C", 0.1667, 0.1667, 0.2372], ["C", 0.3333, 0.5, 0.2372], ["C", 0.5, 0.8333, 0.2372], ["C", 0.5, 0.3333, 0.2372], ["C", 0.6667, 0.6667, 0.2372], ["C", 0.8333, 0.0, 0.2372], ["C", 0.6667, 0.1667, 0.2372], ["C", 0.8333, 0.5, 0.2372], ["C", 0.0, 0.8333, 0.2372], ["C", 0.0, 0.3333, 0.2372], ["H", 0.1667, 0.6667, 0.2609], ["H", 0.3333, 0.0, 0.2609], ["H", 0.1667, 0.1667, 0.2609], ["H", 0.3333, 0.5, 0.2609], ["H", 0.5, 0.8333, 0.2609], ["H", 0.5, 0.3333, 0.2609], ["H", 0.6667, 0.6667, 0.2609], ["H", 0.8333, 0.0, 0.2609], ["H", 0.6667, 0.1667, 0.2609], ["H", 0.8333, 0.5, 0.2609], ["H", 0.0, 0.8333, 0.2609], ["H", 0.0, 0.3333, 0.2609], ["O", 0.9816, 0.3212, 0.9198], ["Si", 0.4981, 0.4986, 0.7137], ["O", 0.42, 0.0863, 0.6917], ["N", 0.2058, 0.6256, 0.8571], ["N", 0.4377, 0.1082, 0.911], ["Si", 0.6829, 0.5062, 0.9456], ["N", 0.7026, 0.5203, 0.9071], ["Al", 0.854, 0.2055, 0.8913], ["N", 0.2056, 0.8608, 0.7055], ["O", 0.4223, 0.3668, 0.9082], ["Al", 0.8428, 0.5027, 0.6602], ["O", 0.2336, 0.5182, 0.9136], ["O", 0.9856, 0.4815, 0.9654], ["N", 0.9784, 0.1006, 0.7395], ["Al", 0.5807, 0.3767, 0.8217], ["Al", 0.0987, 0.9326, 0.6815], ["Si", 0.8139, 0.9106, 0.8034], ["N", 0.9764, 0.9716, 0.96], ["O", 0.9448, 0.7001, 0.795], ["Al", 0.019, 0.0149, 0.9092], ["O", 0.9789, 0.5846, 0.8995], ["N", 0.658, 0.8141, 0.825], ["Si", 0.6274, 0.7731, 0.7518], ["Si", 0.4968, 0.757, 0.8057], ["O", 0.1873, 0.025, 0.8989], ["N", 0.1741, 0.3434, 0.6483], ["Al", 0.4198, 0.2708, 0.7653], ["Si", 0.7956, 0.6521, 0.7778], ["Si", 0.3324, 0.0086, 0.7266], ["O", 0.5029, 0.3725, 0.7322], ["Si", 0.826, 0.6711, 0.7102], ["O", 0.1704, 0.353, 0.9634], ["Si", 0.1477, 0.3608, 0.9279], ["O", 0.671, 0.5574, 0.8034], ["Al", 0.1724, 0.1786, 0.7362], ["O", 0.7487, 0.4053, 0.8363], ["O", 0.6983, 0.1599, 0.8655], ["N", 0.6772, 0.3436, 0.6473], ["O", 0.0879, 0.6058, 0.7488], ["O", 0.5257, 0.5385, 0.641], ["O", 0.7936, 0.6061, 0.7435], ["N", 0.6598, 0.6007, 0.6926], ["O", 0.8346, 0.4255, 0.773], ["O", 0.8116, 0.1292, 0.6401], ["O", 0.325, 0.6381, 0.6452], ["O", 0.3898, 0.813, 0.8164], ["Si", 0.8676, 0.9709, 0.7154], ["Si", 0.1082, 0.465, 0.8372], ["Al", 0.8574, 0.3296, 0.9456], ["O", 0.2648, 0.3286, 0.765], ["Si", 0.6688, 0.6629, 0.6575], ["N", 0.8603, 0.6969, 0.8558], ["Si", 0.9655, 0.8085, 0.9488], ["N", 0.3503, 0.2116, 0.6459], ["Al", 0.1072, 0.6536, 0.7117], ["O", 0.1461, 0.8264, 0.8325], ["O", 0.0651, 0.5246, 0.8074], ["O", 0.9519, 0.9171, 0.8209], ["O", 0.4386, 0.8507, 0.6859], ["O", 0.3253, 0.6952, 0.9651], ["O", 0.7506, 0.1642, 0.754], ["O", 0.5656, 0.2582, 0.7844], ["Al", 0.5453, 0.9279, 0.7168], ["Si", 0.8761, 0.6532, 0.8917], ["O", 0.9909, 0.5108, 0.6431], ["N", 0.6998, 0.8315, 0.6458], ["Si", 0.9049, 0.1672, 0.7632], ["O", 0.7246, 0.1971, 0.9205], ["N", 0.3705, 0.9461, 0.864], ["O", 0.477, 0.9956, 0.9632], ["O", 0.9172, 0.5942, 0.6954], ["Al", 0.5666, 0.1605, 0.9399], ["O", 0.2492, 0.8017, 0.9133], ["Si", 0.3083, 0.4071, 0.7986], ["O", 0.8639, 0.0439, 0.9077], ["Si", 0.0092, 0.4842, 0.7735], ["O", 0.6709, 0.8608, 0.9636], ["N", 0.6777, 0.3424, 0.9603], ["O", 0.3349, 0.1703, 0.961], ["Si", 0.2961, 0.9572, 0.8956], ["N", 0.9399, 0.811, 0.9126], ["O", 0.1502, 0.2131, 0.917], ["Al", 0.5053, 0.1971, 0.66], ["O", 0.9886, 0.005, 0.6429], ["N", 0.7727, 0.7979, 0.7725], ["O", 0.1741, 0.1333, 0.6927], ["O", 0.5097, 0.6147, 0.7389], ["O", 0.7458, 0.1994, 0.8093], ["N", 0.8319, 0.6518, 0.9636], ["Si", 0.9813, 0.7816, 0.8274], ["N", 0.6884, 0.8907, 0.7237], ["Al", 0.5225, 0.1274, 0.8724], ["Si", 0.3355, 0.9116, 0.6733], ["O", 0.5382, 0.8251, 0.7726], ["O", 0.4062, 0.33, 0.8057], ["O", 0.8413, 0.1645, 0.9661], ["O", 0.5487, 0.5248, 0.8572], ["Si", 0.2767, 0.7961, 0.8419], ["O", 0.5424, 0.5033, 0.9625], ["O", 0.4593, 0.9865, 0.7402], ["O", 0.4111, 0.5819, 0.8001], ["Si", 0.7989, 0.2885, 0.8401], ["N", 0.2819, 0.1007, 0.748], ["O", 0.019, 0.3379, 0.7676], ["O", 0.1673, 0.5517, 0.6928], ["O", 0.5147, 0.2835, 0.8615], ["N", 0.3469, 0.4326, 0.6906], ["N", 0.9237, 0.8521, 0.7031], ["Si", 0.2511, 0.505, 0.6699], ["O", 0.4816, 0.0258, 0.6442], ["O", 0.1398, 0.8298, 0.9642], ["N", 0.9588, 0.334, 0.8568], ["O", 0.8136, 0.6514, 0.6431], ["O", 0.1886, 0.3773, 0.8238], ["N", 0.186, 0.8717, 0.65], ["Al", 0.6877, 0.6678, 0.8387], ["Si", 0.2637, 0.272, 0.6686], ["Al", 0.3153, 0.1941, 0.9218], ["O", 0.8711, 0.0661, 0.687], ["Al", 0.3064, 0.8312, 0.9501], ["O", 0.8718, 0.0739, 0.7935], ["Si", 0.839, 0.0055, 0.6544], ["Al", 0.1535, 0.6082, 0.8958], ["Si", 0.5479, 0.4254, 0.8843], ["Si", 0.7149, 0.2564, 0.7784], ["Al", 0.8207, 0.0042, 0.9467]]}, "structure_after_r2scan": {"lattice_angstrom": [[9.228, 5.328, 0.0], [-9.228, 5.328, 0.0], [0.0, 0.0, 45.122]], "sites_fractional": [["Si", 0.002, 0.503, 0.6073], ["Si", 0.174, 0.8421, 0.6112], ["Si", 0.0024, 0.0016, 0.6058], ["Si", 0.1667, 0.3339, 0.6094], ["Si", 0.3323, 0.6599, 0.6089], ["Si", 0.3363, 0.1765, 0.6082], ["Si", 0.5039, 0.5035, 0.6052], ["Si", 0.6703, 0.8321, 0.607], ["Si", 0.4981, 0.0039, 0.6075], ["Si", 0.6707, 0.3363, 0.6087], ["Si", 0.8346, 0.6663, 0.605], ["Si", 0.8312, 0.1642, 0.6051], ["C", 0.171, 0.6714, 0.5952], ["C", 0.3339, 0.0054, 0.5937], ["C", 0.1674, 0.1692, 0.5939], ["C", 0.3334, 0.498, 0.5932], ["C", 0.5001, 0.8333, 0.5961], ["C", 0.5047, 0.3369, 0.5931], ["C", 0.6701, 0.669, 0.5916], ["C", 0.8346, 0.9987, 0.5918], ["C", 0.666, 0.1676, 0.5933], ["C", 0.8352, 0.501, 0.5928], ["C", 0.0039, 0.8342, 0.5947], ["C", 0.0009, 0.3344, 0.5942], ["Si", 0.1679, 0.6683, 0.5526], ["Si", 0.3329, 0.0008, 0.5521], ["Si", 0.1672, 0.1677, 0.5518], ["Si", 0.3325, 0.499, 0.5516], ["Si", 0.4996, 0.8332, 0.5525], ["Si", 0.501, 0.3335, 0.5516], ["Si", 0.6674, 0.6672, 0.5506], ["Si", 0.8333, 0.9992, 0.5508], ["Si", 0.6658, 0.167, 0.5516], ["Si", 0.8329, 0.4995, 0.5513], ["Si", 0.0015, 0.8334, 0.5519], ["Si", 0.0008, 0.3337, 0.552], ["C", 0.1667, 0.5, 0.5377], ["C", 0.3333, 0.8333, 0.5377], ["C", 0.1667, 1.0, 0.5377], ["C", 0.3333, 0.3333, 0.5377], ["C", 0.5, 0.6667, 0.5377], ["C", 0.5, 0.1667, 0.5377], ["C", 0.6667, 0.5, 0.5377], ["C", 0.8333, 0.8333, 0.5377], ["C", 0.6667, 1.0, 0.5377], ["C", 0.8333, 0.3333, 0.5377], ["C", 0.0, 0.6667, 0.5377], ["C", 0.0, 0.1667, 0.5377], ["Si", 0.1667, 0.5, 0.4957], ["Si", 0.3333, 0.8333, 0.4957], ["Si", 0.1667, 1.0, 0.4957], ["Si", 0.3333, 0.3333, 0.4957], ["Si", 0.5, 0.6667, 0.4957], ["Si", 0.5, 0.1667, 0.4957], ["Si", 0.6667, 0.5, 0.4957], ["Si", 0.8333, 0.8333, 0.4957], ["Si", 0.6667, 1.0, 0.4957], ["Si", 0.8333, 0.3333, 0.4957], ["Si", 0.0, 0.6667, 0.4957], ["Si", 0.0, 0.1667, 0.4957], ["C", 0.1667, 0.6667, 0.4818], ["C", 0.3333, 0.0, 0.4818], ["C", 0.1667, 0.1667, 0.4818], ["C", 0.3333, 0.5, 0.4818], ["C", 0.5, 0.8333, 0.4818], ["C", 0.5, 0.3333, 0.4818], ["C", 0.6667, 0.6667, 0.4818], ["C", 0.8333, 0.0, 0.4818], ["C", 0.6667, 0.1667, 0.4818], ["C", 0.8333, 0.5, 0.4818], ["C", 0.0, 0.8333, 0.4818], ["C", 0.0, 0.3333, 0.4818], ["Si", 0.1667, 0.6667, 0.4399], ["Si", 0.3333, 0.0, 0.4399], ["Si", 0.1667, 0.1667, 0.4399], ["Si", 0.3333, 0.5, 0.4399], ["Si", 0.5, 0.8333, 0.4399], ["Si", 0.5, 0.3333, 0.4399], ["Si", 0.6667, 0.6667, 0.4399], ["Si", 0.8333, 0.0, 0.4399], ["Si", 0.6667, 0.1667, 0.4399], ["Si", 0.8333, 0.5, 0.4399], ["Si", 0.0, 0.8333, 0.4399], ["Si", 0.0, 0.3333, 0.4399], ["C", 1.0, 0.5, 0.4261], ["C", 0.1667, 0.8333, 0.4261], ["C", 0.0, 0.0, 0.4261], ["C", 0.1667, 0.3333, 0.4261], ["C", 0.3333, 0.6667, 0.4261], ["C", 0.3333, 0.1667, 0.4261], ["C", 0.5, 0.5, 0.4261], ["C", 0.6667, 0.8333, 0.4261], ["C", 0.5, 1.0, 0.4261], ["C", 0.6667, 0.3333, 0.4261], ["C", 0.8333, 0.6667, 0.4261], ["C", 0.8333, 0.1667, 0.4261], ["Si", 1.0, 0.5, 0.3841], ["Si", 0.1667, 0.8333, 0.3841], ["Si", 0.0, 0.0, 0.3841], ["Si", 0.1667, 0.3333, 0.3841], ["Si", 0.3333, 0.6667, 0.3841], ["Si", 0.3333, 0.1667, 0.3841], ["Si", 0.5, 0.5, 0.3841], ["Si", 0.6667, 0.8333, 0.3841], ["Si", 0.5, 1.0, 0.3841], ["Si", 0.6667, 0.3333, 0.3841], ["Si", 0.8333, 0.6667, 0.3841], ["Si", 0.8333, 0.1667, 0.3841], ["C", 0.1667, 0.6667, 0.3702], ["C", 0.3333, 0.0, 0.3702], ["C", 0.1667, 0.1667, 0.3702], ["C", 0.3333, 0.5, 0.3702], ["C", 0.5, 0.8333, 0.3702], ["C", 0.5, 0.3333, 0.3702], ["C", 0.6667, 0.6667, 0.3702], ["C", 0.8333, 0.0, 0.3702], ["C", 0.6667, 0.1667, 0.3702], ["C", 0.8333, 0.5, 0.3702], ["C", 0.0, 0.8333, 0.3702], ["C", 0.0, 0.3333, 0.3702], ["H", 0.1667, 0.6667, 0.3464], ["H", 0.3333, 0.0, 0.3464], ["H", 0.1667, 0.1667, 0.3464], ["H", 0.3333, 0.5, 0.3464], ["H", 0.5, 0.8333, 0.3464], ["H", 0.5, 0.3333, 0.3464], ["H", 0.6667, 0.6667, 0.3464], ["H", 0.8333, 0.0, 0.3464], ["H", 0.6667, 0.1667, 0.3464], ["H", 0.8333, 0.5, 0.3464], ["H", 0.0, 0.8333, 0.3464], ["H", 0.0, 0.3333, 0.3464], ["Si", 0.9958, 0.4956, 0.0005], ["Si", 0.1579, 0.8295, 0.0022], ["Si", 0.9968, 0.9966, 0.9989], ["Si", 0.1664, 0.3352, 0.9991], ["Si", 0.3307, 0.6682, 1.0], ["Si", 0.3303, 0.1664, 0.9971], ["Si", 0.5059, 0.4997, 0.9982], ["Si", 0.6644, 0.8345, 0.9993], ["Si", 0.4959, 0.9965, 0.001], ["Si", 0.6659, 0.3326, 0.9996], ["Si", 0.8286, 0.66, 0.0016], ["Si", 0.835, 0.1641, 0.0025], ["C", 0.162, 0.6641, 0.0143], ["C", 0.329, 0.9985, 0.0132], ["C", 0.1647, 0.1658, 0.0121], ["C", 0.3363, 0.5012, 0.0118], ["C", 0.4985, 0.8327, 0.0142], ["C", 0.4975, 0.3301, 0.0129], ["C", 0.6648, 0.6674, 0.0137], ["C", 0.8328, 0.9975, 0.0145], ["C", 0.6647, 0.1645, 0.0132], ["C", 0.83, 0.4957, 0.0151], ["C", 0.9949, 0.8309, 0.0146], ["C", 0.0006, 0.3322, 0.0148], ["Si", 0.1655, 0.6659, 0.056], ["Si", 0.3325, 0.0, 0.0556], ["Si", 0.1663, 0.1665, 0.0549], ["Si", 0.3346, 0.5003, 0.0549], ["Si", 0.5, 0.8331, 0.0559], ["Si", 0.4992, 0.3327, 0.0551], ["Si", 0.6658, 0.6668, 0.0555], ["Si", 0.8337, 0.9993, 0.056], ["Si", 0.666, 0.1664, 0.0558], ["Si", 0.8324, 0.4989, 0.0562], ["Si", 0.9988, 0.833, 0.0562], ["Si", 0.0005, 0.3332, 0.0561], ["C", 0.1667, 0.5, 0.0696], ["C", 0.3333, 0.8333, 0.0696], ["C", 0.1667, 1.0, 0.0696], ["C", 0.3333, 0.3333, 0.0696], ["C", 0.5, 0.6667, 0.0696], ["C", 0.5, 0.1667, 0.0696], ["C", 0.6667, 0.5, 0.0696], ["C", 0.8333, 0.8333, 0.0696], ["C", 0.6667, 1.0, 0.0696], ["C", 0.8333, 0.3333, 0.0696], ["C", 0.0, 0.6667, 0.0696], ["C", 0.0, 0.1667, 0.0696], ["Si", 0.1667, 0.5, 0.1116], ["Si", 0.3333, 0.8333, 0.1116], ["Si", 0.1667, 1.0, 0.1116], ["Si", 0.3333, 0.3333, 0.1116], ["Si", 0.5, 0.6667, 0.1116], ["Si", 0.5, 0.1667, 0.1116], ["Si", 0.6667, 0.5, 0.1116], ["Si", 0.8333, 0.8333, 0.1116], ["Si", 0.6667, 1.0, 0.1116], ["Si", 0.8333, 0.3333, 0.1116], ["Si", 0.0, 0.6667, 0.1116], ["Si", 0.0, 0.1667, 0.1116], ["C", 0.1667, 0.6667, 0.1256], ["C", 0.3333, 0.0, 0.1256], ["C", 0.1667, 0.1667, 0.1256], ["C", 0.3333, 0.5, 0.1256], ["C", 0.5, 0.8333, 0.1256], ["C", 0.5, 0.3333, 0.1256], ["C", 0.6667, 0.6667, 0.1256], ["C", 0.8333, 0.0, 0.1256], ["C", 0.6667, 0.1667, 0.1256], ["C", 0.8333, 0.5, 0.1256], ["C", 0.0, 0.8333, 0.1256], ["C", 0.0, 0.3333, 0.1256], ["Si", 0.1667, 0.6667, 0.1674], ["Si", 0.3333, 0.0, 0.1674], ["Si", 0.1667, 0.1667, 0.1674], ["Si", 0.3333, 0.5, 0.1674], ["Si", 0.5, 0.8333, 0.1674], ["Si", 0.5, 0.3333, 0.1674], ["Si", 0.6667, 0.6667, 0.1674], ["Si", 0.8333, 0.0, 0.1674], ["Si", 0.6667, 0.1667, 0.1674], ["Si", 0.8333, 0.5, 0.1674], ["Si", 0.0, 0.8333, 0.1674], ["Si", 0.0, 0.3333, 0.1674], ["C", 1.0, 0.5, 0.1812], ["C", 0.1667, 0.8333, 0.1812], ["C", 0.0, 0.0, 0.1812], ["C", 0.1667, 0.3333, 0.1812], ["C", 0.3333, 0.6667, 0.1812], ["C", 0.3333, 0.1667, 0.1812], ["C", 0.5, 0.5, 0.1812], ["C", 0.6667, 0.8333, 0.1812], ["C", 0.5, 1.0, 0.1812], ["C", 0.6667, 0.3333, 0.1812], ["C", 0.8333, 0.6667, 0.1812], ["C", 0.8333, 0.1667, 0.1812], ["Si", 1.0, 0.5, 0.2232], ["Si", 0.1667, 0.8333, 0.2232], ["Si", 0.0, 0.0, 0.2232], ["Si", 0.1667, 0.3333, 0.2232], ["Si", 0.3333, 0.6667, 0.2232], ["Si", 0.3333, 0.1667, 0.2232], ["Si", 0.5, 0.5, 0.2232], ["Si", 0.6667, 0.8333, 0.2232], ["Si", 0.5, 1.0, 0.2232], ["Si", 0.6667, 0.3333, 0.2232], ["Si", 0.8333, 0.6667, 0.2232], ["Si", 0.8333, 0.1667, 0.2232], ["C", 0.1667, 0.6667, 0.2372], ["C", 0.3333, 0.0, 0.2372], ["C", 0.1667, 0.1667, 0.2372], ["C", 0.3333, 0.5, 0.2372], ["C", 0.5, 0.8333, 0.2372], ["C", 0.5, 0.3333, 0.2372], ["C", 0.6667, 0.6667, 0.2372], ["C", 0.8333, 0.0, 0.2372], ["C", 0.6667, 0.1667, 0.2372], ["C", 0.8333, 0.5, 0.2372], ["C", 0.0, 0.8333, 0.2372], ["C", 0.0, 0.3333, 0.2372], ["H", 0.1667, 0.6667, 0.2609], ["H", 0.3333, 0.0, 0.2609], ["H", 0.1667, 0.1667, 0.2609], ["H", 0.3333, 0.5, 0.2609], ["H", 0.5, 0.8333, 0.2609], ["H", 0.5, 0.3333, 0.2609], ["H", 0.6667, 0.6667, 0.2609], ["H", 0.8333, 0.0, 0.2609], ["H", 0.6667, 0.1667, 0.2609], ["H", 0.8333, 0.5, 0.2609], ["H", 0.0, 0.8333, 0.2609], ["H", 0.0, 0.3333, 0.2609], ["O", 0.9836, 0.3147, 0.9195], ["Si", 0.5007, 0.4891, 0.7134], ["O", 0.4212, 0.0787, 0.6917], ["N", 0.2095, 0.6153, 0.8572], ["N", 0.4372, 0.0978, 0.911], ["Si", 0.6841, 0.5024, 0.9457], ["N", 0.7056, 0.5157, 0.9073], ["Al", 0.8559, 0.1981, 0.891], ["N", 0.2096, 0.8516, 0.7054], ["O", 0.4257, 0.3572, 0.9082], ["Al", 0.8427, 0.4965, 0.6603], ["O", 0.2367, 0.5106, 0.9137], ["O", 0.9845, 0.4774, 0.9651], ["N", 0.9818, 0.0895, 0.7395], ["Al", 0.5873, 0.3657, 0.8205], ["Al", 0.1031, 0.9247, 0.682], ["Si", 0.8185, 0.9012, 0.8032], ["N", 0.9744, 0.9659, 0.9603], ["O", 0.9482, 0.688, 0.7952], ["Al", 0.0202, 0.008, 0.9079], ["O", 0.9824, 0.5781, 0.8997], ["N", 0.6626, 0.8049, 0.8246], ["Si", 0.631, 0.7617, 0.7519], ["Si", 0.5007, 0.7466, 0.8057], ["O", 0.1891, 0.0195, 0.8973], ["N", 0.1762, 0.3381, 0.6481], ["Al", 0.4235, 0.2609, 0.7649], ["Si", 0.7998, 0.6427, 0.7778], ["Si", 0.3365, 0.9986, 0.7267], ["O", 0.505, 0.3607, 0.7312], ["Si", 0.8291, 0.6628, 0.7103], ["O", 0.1688, 0.3462, 0.9633], ["Si", 0.1488, 0.3532, 0.9278], ["O", 0.6753, 0.5482, 0.8036], ["Al", 0.175, 0.1656, 0.7366], ["O", 0.7535, 0.3928, 0.8352], ["O", 0.7004, 0.1471, 0.8651], ["N", 0.677, 0.339, 0.6472], ["O", 0.0913, 0.5967, 0.7488], ["O", 0.5281, 0.5368, 0.6408], ["O", 0.796, 0.5954, 0.7435], ["N", 0.663, 0.5924, 0.6924], ["O", 0.8392, 0.4142, 0.7732], ["O", 0.8149, 0.1268, 0.6403], ["O", 0.324, 0.6314, 0.6447], ["O", 0.3921, 0.8011, 0.8162], ["Si", 0.8693, 0.9612, 0.7154], ["Si", 0.1125, 0.4548, 0.8372], ["Al", 0.8598, 0.3263, 0.945], ["O", 0.2704, 0.3188, 0.7649], ["Si", 0.6712, 0.6593, 0.6577], ["N", 0.8631, 0.6861, 0.8558], ["Si", 0.966, 0.8055, 0.9488], ["N", 0.3514, 0.2065, 0.6458], ["Al", 0.11, 0.6453, 0.7117], ["O", 0.1493, 0.8156, 0.8329], ["O", 0.0707, 0.5148, 0.8073], ["O", 0.9554, 0.9051, 0.8206], ["O", 0.4435, 0.8445, 0.6847], ["O", 0.3249, 0.6941, 0.9649], ["O", 0.7565, 0.1542, 0.7537], ["O", 0.5711, 0.2499, 0.7835], ["Al", 0.5465, 0.9134, 0.7162], ["Si", 0.8793, 0.6468, 0.8919], ["O", 0.9904, 0.5065, 0.6428], ["N", 0.703, 0.8282, 0.6457], ["Si", 0.9106, 0.158, 0.7631], ["O", 0.7268, 0.1977, 0.9195], ["N", 0.3752, 0.9374, 0.8638], ["O", 0.4777, 0.9937, 0.9633], ["O", 0.9201, 0.5866, 0.6953], ["Al", 0.5692, 0.157, 0.9395], ["O", 0.2498, 0.7953, 0.913], ["Si", 0.3129, 0.3966, 0.7986], ["O", 0.865, 0.0369, 0.9075], ["Si", 0.0141, 0.4746, 0.7734], ["O", 0.6703, 0.8577, 0.9635], ["N", 0.6774, 0.3385, 0.9602], ["O", 0.3323, 0.1651, 0.961], ["Si", 0.2968, 0.9492, 0.8947], ["N", 0.9427, 0.8063, 0.9125], ["O", 0.1512, 0.2054, 0.9168], ["Al", 0.5061, 0.1924, 0.6604], ["O", 0.9904, 0.0045, 0.6427], ["N", 0.7785, 0.7892, 0.7722], ["O", 0.1769, 0.1271, 0.693], ["O", 0.5125, 0.6032, 0.7391], ["O", 0.7452, 0.1834, 0.809], ["N", 0.8325, 0.6488, 0.9635], ["Si", 0.9846, 0.7699, 0.8275], ["N", 0.6895, 0.8766, 0.7232], ["Al", 0.5262, 0.1191, 0.8724], ["Si", 0.3387, 0.9058, 0.6729], ["O", 0.5416, 0.8138, 0.7725], ["O", 0.4118, 0.3203, 0.8057], ["O", 0.8404, 0.1604, 0.9657], ["O", 0.5508, 0.5204, 0.8581], ["Si", 0.281, 0.7858, 0.8419], ["O", 0.544, 0.5008, 0.9624], ["O", 0.4643, 0.976, 0.7396], ["O", 0.4154, 0.5714, 0.8001], ["Si", 0.8016, 0.2746, 0.8395], ["N", 0.2856, 0.0896, 0.7482], ["O", 0.025, 0.3291, 0.7671], ["O", 0.17, 0.5449, 0.6925], ["O", 0.5225, 0.2781, 0.8617], ["N", 0.3507, 0.427, 0.6901], ["N", 0.9267, 0.8436, 0.7028], ["Si", 0.2538, 0.4987, 0.6697], ["O", 0.4825, 0.0222, 0.6439], ["O", 0.1414, 0.8287, 0.9641], ["N", 0.9613, 0.3216, 0.8563], ["O", 0.8146, 0.6469, 0.6429], ["O", 0.1927, 0.3666, 0.8238], ["N", 0.1887, 0.867, 0.6498], ["Al", 0.69, 0.6585, 0.8389], ["Si", 0.264, 0.265, 0.6687], ["Al", 0.3158, 0.1854, 0.9216], ["O", 0.8718, 0.0589, 0.6875], ["Al", 0.3078, 0.8304, 0.9497], ["O", 0.8793, 0.0655, 0.7935], ["Si", 0.8408, 0.0021, 0.6547], ["Al", 0.1567, 0.6006, 0.8959], ["Si", 0.5517, 0.4187, 0.8843], ["Si", 0.7193, 0.2447, 0.7781], ["Al", 0.8216, 0.9987, 0.9466]]}, "definitions": "The barrier for holes is the channel's valence edge less the insulator's, and that for electrons is the insulator's conduction edge less the channel's. By our own rule, the glass's valence edge passes over one filled level for every 20 anions, which in oxides usually puts it 0.2 to 0.7 eV under the highest, and with nitrogen can put it further. Its conduction edge passes over up to as many empty levels that are spread over fewer than ten atoms.", "run_times": ["r²SCAN and HSE06 on the channel's crystal (8 atoms): 8 s on 16 vCPUs (Intel Xeon).", "melt, quench and vibrations of the glass with PET-MAD, 6 runs (123 atoms): 1,863 to 3,898 s each on 4 vCPUs (AMD EPYC).", "r²SCAN relaxation of the glass in the DFT code, 6 runs (123 atoms): 107 to 436 s each on 16 vCPUs (AMD EPYC, Intel Xeon).", "levels of the glass in the DFT code, once with HSE06 and twice with dielectric-dependent PBE0, 6 runs (123 atoms): 166 to 406 s each on 16 vCPUs (AMD EPYC, Intel Xeon).", "melt and quench of the insulator on the channel with PET-MAD, 10 runs (294 atoms): 638 to 1,647 s each on 16 vCPUs (AMD EPYC, Intel Xeon).", "r²SCAN relaxation of the stack in the DFT code, 10 runs (390 atoms): 145 to 636 s each on 16 vCPUs (AMD EPYC, Intel Xeon)."]}